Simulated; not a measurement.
{"step": "CHCCHCHCHC* → CCHCHCHC* + CH*", "face": "Pt(111)", "about": "Part of a network of reactions for the thermal atomic layer deposition of Pt on itself. The slab was cut from the crystal at rev-vdW-DF2's lattice (a = 3.954 Å), and is 6.8 Å thick, with its lowest 50% of atoms held. In rev-vdW-DF2's tests of this slab with Cl, CO and an adatom, a finer k-mesh than the energies' moved an energy of adsorption by up to 0.02 eV (1.5%), a wider cell (where the site was the same) by 0.03 eV (1.7%), and more held layers by 0.04 eV (2.7%), where the percentages are of those energies' mean size.", "method": "Plane-wave PAW DFT in our DFT code. rev-vdW-DF2 made the structures and vibrations, from starts that learned potentials proposed, and r²SCAN+rVV10, optB88-vdW and RPBE are single points on those structures. optB88-vdW is close kin to rev-vdW-DF2, so their agreement shows little, and RPBE has no dispersion, so it binds large fragments too weakly. A star marks what is adsorbed. Each fragment is alone in its cell on a clean face, where a film that grows is crowded and rough. Energies are electronic, with no zero-point energy unless they say so. The slab is Pt76, with its lowest 38 atoms held, in a cell of 1.29 nm² by 25 Å, with a dipole correction. Its k-mesh is 2×2 shifted for structures and 3×3 shifted for energies, which are extrapolated from a Gaussian smearing of 0.2 eV. Each energy had a search for lower electronic states. rev-vdW-DF2's also tested for a magnet, and the other methods have spin only where it found one. Wavenumbers are with the slab held still, so by the reduced mass the stretch of a bond to one of its atoms is too low, by up to about half where that atom is much the lighter. Reactants and products are each at their lowest found, and apart, from runs that aren't among those timed here. Atoms count as bonded within 1.22 times the sum of their covalent radii plus 0.1 Å, and hollows of different stacking aren't told apart.", "search": "The learned potential PET-MAD began 18 scans and 40 guesses with the bonds half made, and refined the lowest, which it also tried at 24 other places. Another learned potential climbed from 32 copies of the lowest tops. DFT tried 4 of the lowest paths, and a lower one may exist. Moves between sites and conformers are taken to be faster than the step. One calculator jumped between all these structures, which is the likely cause of any warning on its trajectory's energy.", "known_errors": ["Against 15 barriers of small molecules on Ru, Rh, Ir and NiAl, derived from measurements (three are those of functionals that match molecular beams, one of them RPBE), the mean absolute error was 0.41 eV (46% of the mean size) in rev-vdW-DF2, 0.50 (55%) in r²SCAN+rVV10, 0.35 (39%) in optB88-vdW and 0.16 (18%) in RPBE. On average rev-vdW-DF2 put the 7 from the gas 0.56 eV (77%) too low, the 5 splittings on the surface 0.29 eV (31%) too low and the 3 recombinations 0.28 eV (22%) too high. In rev-vdW-DF2, 29 differences between them of over 0.2 eV (0.87 on average) were 58% off, and 86% had the right sign. So rev-vdW-DF2 missed our pass mark (0.2 eV and 25%, with differences under 50% off and 85% right in sign). RPBE met it. Trends between faces are barely tested. No measured case had a halogen, a precursor or a large ligand, or was on Mo or a silicide.", "A random 162 steps were searched again on PET-MAD alone, about three times as hard and from another seed. In rev-vdW-DF2 its top was over 0.1 eV lower (about 14% of a typical barrier) in 24, and that much higher in 11. Only 10 of the lower ones were converged saddles that lead to the products, and those were at most 0.5 eV lower.", "As a test of the program alone, VASP made r²SCAN+rVV10 single points on the same structures for 1099 steps of smaller fragments without spin. Its barriers differed from our DFT code's by a mean 0.004 eV (0.6% of their mean size), and by at most 0.03."], "outcome": "The top is a saddle that was converged on DFT's forces, with a negative curvature along its mode. DFT relaxations from its two sides gave the structures before and after it. Those could stop at 0.05 eV/Å, so either may be a shelf and no true minimum.", "top_above_the_reactants_eV": {"rev-vdW-DF2": 1.11, "r²SCAN+rVV10": 1.06, "optB88-vdW": 1.19, "RPBE": 1.2, "range": "0.14 eV, 12% of their mean size (0.13 eV without RPBE)"}, "reaction_energy_eV": {"rev-vdW-DF2": -0.51, "r²SCAN+rVV10": -0.69, "optB88-vdW": -0.43, "RPBE": -0.38, "range": "0.31 eV, 62% of their mean size (0.26 eV without RPBE)", "signs": "agree"}, "rates": {"about": "By transition-state theory, at kT/h over the highest in free energy of the top and the two sides, with no tunnelling, diffusion or count of equivalent paths. Where two fragments meet, a constant is per site, and is to be multiplied by both coverages. The adsorbate's atoms vibrate harmonically on a rigid slab, with imaginary modes and those under 50 cm⁻¹ raised to that, which understates the entropy of what is loosely bound.", "°C": [200, 300, 400], "forward": {"rev-vdW-DF2_zero_point_change_to_the_top_eV": -0.09, "rev-vdW-DF2_prefactor_over_the_top_at_300_°C_per_s": "7.5e+12", "log10_rate_constant_per_s": {"rev-vdW-DF2": [1.9, 3.9, 5.3], "r²SCAN+rVV10": [2.4, 4.3, 5.6], "optB88-vdW": [1.0, 3.2, 4.7], "RPBE": [0.9, 3.1, 4.6], "range": [1.5, 1.2, 1.0], "range_without_RPBE": [1.4, 1.1, 0.9]}}, "backward": {"rev-vdW-DF2_zero_point_change_to_the_top_eV": -0.01, "rev-vdW-DF2_prefactor_over_the_top_at_300_°C_per_s": "6.4e+12", "log10_rate_constant_per_s": {"rev-vdW-DF2": [-4.3, -1.3, 0.8], "r²SCAN+rVV10": [-5.7, -2.5, -0.2], "optB88-vdW": [-4.3, -1.3, 0.8], "RPBE": [-4.0, -1.0, 1.1], "range": [1.7, 1.5, 1.3], "range_without_RPBE": [1.4, 1.2, 1.0]}}}, "in_rev-vdW-DF2": {"apart": {"CHCCHCHCHC*": "C to 3 Pt; C to 1 Pt; C to 2 Pt", "CH*": "C to 3 Pt", "CCHCHCHC*": "C to 3 Pt (×2)"}, "along_the_path": {"before": {"eV_against_the_top_on_the_structures_mesh": -1.09, "parting_C8–C9_Å": 1.41, "bonded": "C to 3 Pt; C to 1 Pt; C to 2 Pt"}, "top": {"eV_against_the_top_on_the_structures_mesh": 0.0, "parting_C8–C9_Å": 1.91, "bonded": "C to 3 Pt (×2); C to 2 Pt"}, "after": {"eV_against_the_top_on_the_structures_mesh": -1.27, "parting_C8–C9_Å": 3.02, "bonded": "C to 3 Pt (×3)"}}, "at_the_top": {"bonds_to_the_slab_Å": {"C1–Pt(s)": [2.01, 2.02, 2.06], "C8–Pt(s)": [1.99, 2.03], "C9–Pt(s)": [2.0, 2.11, 2.11]}, "own_bonds_Å": {"C1–C2": 1.41, "C2–C4": 1.39, "C4–C6": 1.41, "C6–C8": 1.38, "C8–C9": 1.91}, "bader_charge_e": -0.37, "bader_charges_e": {"C1": -0.23, "C2": 0.01, "C4": 0.01, "C6": 0.02, "C8": -0.18, "C9": -0.26}, "work_function_eV": {"clean": 5.95, "with_it": 5.04}, "d_band_centre_of_the_bonded_atoms_when_clean_eV": -2.18, "largest_move_of_a_slab_atom_Å": 0.29, "wavenumbers_cm-1": "490i 91 188 212 318 372 406 420 439 513 528 570 610 694 789 815 825 928 936 992 1142 1185 1232 1334 1430 1478 3005 3042 3051 3078", "structure_Å": "C1 0.00 0.00 1.25; C2 -0.20 0.03 2.65; H3 0.29 0.84 3.21; C4 -1.01 -0.86 3.36; H5 -1.11 -0.67 4.43; C6 -1.74 -1.95 2.85; H7 -2.38 -2.50 3.55; C8 -1.71 -2.37 1.53; C9 -1.80 -4.26 1.28; H10 -1.86 -4.57 2.33; Pt(s) 1.65 0.30 0.14; Pt(s) -0.63 -1.52 0.09; Pt(s) -0.99 1.40 0.12; Pt(s) -3.08 -3.00 0.17; Pt(s) -2.56 -5.84 0.11; Pt(s) -0.20 -4.28 0.09"}}, "run_times": ["a search for a fragment's poses with the learned potential PET-MAD (86 atoms): 748 s on 16 vCPUs (AMD EPYC).", "a search for a step's saddles with the learned potential PET-MAD (86 atoms): 721 s on 16 vCPUs (AMD EPYC).", "rev-vdW-DF2 search for a saddle and its ends in our DFT code, with the learned potential PET-MAD choosing the steps, 2 runs (86 atoms): 800 to 2,357 s each on 16 vCPUs (AMD EPYC, Intel Xeon).", "rev-vdW-DF2 relaxation of a slab in our DFT code (76 atoms): 85 s on 16 vCPUs (Intel Xeon).", "rev-vdW-DF2 single point on a slab in our DFT code, with a search for lower electronic states, 3 runs (76 to 86 atoms): 26 to 937 s each on 16 vCPUs (AMD EPYC, Intel Xeon).", "r²SCAN+rVV10 single point on a slab in our DFT code, with a search for lower electronic states, 2 runs (76 to 86 atoms): 201 to 245 s each on 16 vCPUs (AMD EPYC).", "optB88-vdW single point on a slab in our DFT code, with a search for lower electronic states, 2 runs (76 to 86 atoms): 106 to 111 s each on 16 vCPUs (AMD EPYC).", "RPBE single point on a slab in our DFT code, with a search for lower electronic states, 2 runs (76 to 86 atoms): 88 to 129 s each on 16 vCPUs (Intel Xeon).", "searches for saddles and their ends with a learned potential, and not DFT (86 atoms): 24 s on one shared H100.", "rev-vdW-DF2 force constants of an adsorbate by finite differences in our DFT code, 2 runs (86 atoms): 1,160 to 2,264 s each on 16 vCPUs (Intel Xeon)."]}